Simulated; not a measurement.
{"formula": "NaGaTe2", "space_group": "I4/mcm", "property": "band gap", "method": {"name": "HSE06, without phonons or spin–orbit coupling, but for the values that name the coupling", "program": "dft", "known_error": "In our tests on 27 semiconductors to which it gave under 1 eV, HSE06 missed the measured gap by 0.2 eV on average."}, "notes": ["HSE06's band edges were sought on its k-mesh, at points where the ground state's bands lie at or near their edges, and where its own levels pointed to a narrower gap. So a place that symmetry doesn't fix is usually taken from those bands, and is only rough.", "The change that spin–orbit coupling makes to the gap is from HSE06 made self-consistent with it.", "In our tests on 16 gaps under 4 eV, HSE06 with the coupling was 0.2 eV narrower than measured on average, and it can be 1 eV narrower in an ionic crystal.", "Coordinates of k are in the reciprocal axes of the conventional cell."], "structure": {"cell": {"a": 8.152, "c": 6.812}, "sites": [["Na", "4a", 0, 0, 0.25], ["Ga", "4b", 0, 0.5, 0.25], ["Te", "8h", 0.1756, 0.6756, 0]], "relaxed_in": "r²SCAN+rVV10", "starting_structure": "a calculated one from the Alexandria database"}, "values": {"band_gap_eV": 0.86, "gap_type": "indirect", "valence_top_at": "near k = (0.25, 0.25, 0)", "conduction_bottom_at": "zone-boundary point k = (1, 0, 0)", "least_direct_gap_eV": 1.03, "least_direct_gap_at": "zone-boundary point k = (1, 0, 0)", "band_gap_with_spin_orbit_eV": 0.76, "least_direct_gap_with_spin_orbit_eV": 1.04}, "ground_state": {"method": "r²SCAN+rVV10", "program": "dft", "energy_above_hull_meV_per_atom": 0, "band_gap_eV": 0.47, "band_gap_with_spin_orbit_eV": 0.4, "magnetic_order": "none"}, "notes_on_the_results": {"notes": ["The remaining notes are on the crystal's structure and ground state.", "The crystal's relaxation began in space group C2/c with 8 atoms in the primitive cell, and ended within 0.03 Å of the higher symmetry of space group I4/mcm.", "An estimate puts this formula's other structure higher. It rests on a stored DFT result in the DFT code's r²SCAN, shifted by a fit to the scale of the DFT code's r²SCAN+rVV10. Only the shift depends on a structure that a learned potential relaxed."]}, "run_times": {"this_property": ["HSE06 single point (8 atoms, 4×4×4 k-mesh): 6 s on 16 vCPUs (AMD EPYC).", "HSE06 single point with band energies, 2 runs (8 atoms): 12 s (18 k-points, bands at 2 k-points) and 13 s (4×4×4 k-mesh, bands at 1 k-point) on 16 vCPUs (Intel Xeon).", "HSE06+SOC single point with band energies (8 atoms, 18 k-points, bands at 2 k-points): 69 s on 16 vCPUs (Intel Xeon).", "Together these used 27 vCPU-minutes."]}}